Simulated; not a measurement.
{"series": "Capture at the levels of Zn_Hf in hafnon, HfSiO₄", "what_changes": "the charge", "about": "These values are gathered from the members' own records, and the series may have further members that aren't given here. A pair of members is compared in the methods that have both. The methods disagree on it if two put it in opposite orders, each by more than any stated margin, and it's otherwise too close to tell if one is within that margin. Signs are counted likewise. A percentage is null where the mean size is within the margin. Agreement between methods doesn't show that they're right.", "quantities": [{"quantity": "the level above the valence band, in eV", "methods_and_checks": ["DFT, in supercells of 120 to 224 sites, with the screened hybrid HSE06, r²SCAN with 1/ε∞ of exact exchange (DD-r²SCAN), the middle-range hybrid HISS and plain r²SCAN. Each has its own band edges and its own curves, along the line between the two charges' minima. A small v is a vacancy. HSE06's levels passed their lab check, missing 55 measured ones, mostly in Si, Ge and GaN, by 0.13 eV on average (10% of the gap), while HISS's and r²SCAN's failed it. HSE06's differences within a host missed by 0.14 eV, nearly their own mean size, its only three in oxides were about 0.4 eV too shallow, and no gate oxide or silicon nitride was checked."], "members": [{"member": "(+2/+1)", "note": "Its own record has further notes. The search for starts, in HSE06 or r²SCAN, met a state well under its own lowest Zn_Hf(+2), at this charge or another, in which the host had rearranged further or another defect had formed. That state wasn't taken as a start. The search for starts, in HSE06 or r²SCAN, met a state well under its own lowest Zn_Hf(+1), at this charge or another, in which the host had rearranged further or another defect had formed. That state wasn't taken as a start.", "HSE06": 0.08, "DD-r²SCAN": 0.82, "HISS": 0.62}, {"member": "(+1/0)", "note": "Its own record has further notes. It's outside the gap in r²SCAN. The search for starts, in HSE06 or r²SCAN, met a state well under its own lowest Zn_Hf(+1), at this charge or another, in which the host had rearranged further or another defect had formed. That state wasn't taken as a start.", "HSE06": 0.49, "DD-r²SCAN": 1.3, "HISS": 1.07, "r²SCAN": -0.1}, {"member": "(-1/-2)", "note": "-1 is never the stable charge. Its own record has further notes.", "HSE06": 1.06, "DD-r²SCAN": 1.82, "HISS": 1.6}], "agreement": {"margin": 0.03, "all methods": {"on_each_pair's_order": {"agree": 3, "disagree": 0}}, "DD-r²SCAN against HSE06": {"on_each_member's_sign": {"agree": 3, "disagree": 0}, "on_each_pair's_order": {"agree": 3, "disagree": 0}, "mean_difference": 0.77, "mean_absolute_difference_as_percent_of_the_mean_size": 141.7, "mean_absolute_difference_in_changes_between_members_as_percent_of_their_mean_size": 7.1}, "HISS against HSE06": {"on_each_member's_sign": {"agree": 3, "disagree": 0}, "on_each_pair's_order": {"agree": 3, "disagree": 0}, "mean_difference": 0.553, "mean_absolute_difference_as_percent_of_the_mean_size": 101.8, "mean_absolute_difference_in_changes_between_members_as_percent_of_their_mean_size": 4.1}}}, {"quantity": "the mean of the two charges' relaxation energies, in eV", "methods_and_checks": ["DFT, in supercells of 120 to 224 sites, with the screened hybrid HSE06, r²SCAN with 1/ε∞ of exact exchange (DD-r²SCAN), the middle-range hybrid HISS and plain r²SCAN. Each has its own band edges and its own curves, along the line between the two charges' minima. A small v is a vacancy. These missed their lab check: 20 in HSE06, mostly in GaN, were too large by 0.17 eV on average (53% of their mean), as an offset and not a factor, though changes within a host were good to 28%."], "members": [{"member": "(+2/+1)", "note": "Its own record has further notes. HSE06's, DD-r²SCAN's and HISS's rest on an extended curve.", "HSE06": 1.09, "DD-r²SCAN": 1.4, "HISS": 1.49}, {"member": "(+1/0)", "note": "Its own record has further notes. HSE06's, DD-r²SCAN's, HISS's and r²SCAN's rest on an extended curve.", "HSE06": 1.3, "DD-r²SCAN": 1.49, "HISS": 1.57, "r²SCAN": 0.36}, {"member": "(-1/-2)", "note": "-1 is never the stable charge. Its own record has further notes.", "HSE06": 1.07, "DD-r²SCAN": 1.33, "HISS": 1.41}], "agreement": {"margin": 0.03, "all methods": {"on_each_member's_sign": {"agree": 3, "disagree": 0}, "on_each_pair's_order": {"disagree": 0}}, "DD-r²SCAN against HSE06": {"on_each_member's_sign": {"agree": 3, "disagree": 0}, "on_each_pair's_order": {"disagree": 0}, "mean_difference": 0.253, "mean_absolute_difference_as_percent_of_the_mean_size": 22.0, "mean_absolute_difference_in_changes_between_members_as_percent_of_their_mean_size": 52.2}, "HISS against HSE06": {"on_each_member's_sign": {"agree": 3, "disagree": 0}, "on_each_pair's_order": {"disagree": 0}, "mean_difference": 0.337, "mean_absolute_difference_as_percent_of_the_mean_size": 29.2, "mean_absolute_difference_in_changes_between_members_as_percent_of_their_mean_size": 56.5}}}, {"quantity": "the classical barrier to capturing a hole, in eV, where the level is in the gap and the curves give one under 2.5", "methods_and_checks": ["DFT, in supercells of 120 to 224 sites, with the screened hybrid HSE06, r²SCAN with 1/ε∞ of exact exchange (DD-r²SCAN), the middle-range hybrid HISS and plain r²SCAN. Each has its own band edges and its own curves, along the line between the two charges' minima. A small v is a vacancy. These missed their lab check: half of 16 in HSE06 were 0.12 to 2.3 eV where the measured activation energy is under 0.09, so a high one doesn't show that the real capture is slow."], "members": [{"member": "(+2/+1)", "note": "Its own record has further notes. DD-r²SCAN's rests on an extended curve.", "DD-r²SCAN": 0.04}, {"member": "(+1/0)", "note": "Its own record has further notes. HSE06's, DD-r²SCAN's and HISS's rest on an extended curve.", "DD-r²SCAN": 0.0, "HISS": 0.04}, {"member": "(-1/-2)", "note": "-1 is never the stable charge. Its own record has further notes. HSE06's and HISS's rest on an extended curve.", "HSE06": 0.01, "HISS": 0.02}]}]}